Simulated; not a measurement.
{"material": "amorphous SiO₂/largely crystalline HfO₂ with an oxide layer of 75% Ac and 25% Ce", "family": "dipole layers between amorphous silica and largely crystalline hafnia", "design": {"dopant": "Ac", "codopant": "Ce", "share": 25}, "added_cations_1e14_per_cm2": {"Ac": 5.44, "Ce": 1.81}, "method": "Learned potentials made this structure. NEP89 quenched the two films, and PET-MAD relaxed them, and then, with every mass set to 25 u, melted the middle of the stack at 5000 K, held it at 3200 K for 4.5 ps, cooled it to 1400 K in 9 ps and then to 100 K, and relaxed it. r²SCAN at 500 eV (PAW, Γ point, dipole correction) then relaxed it for up to 12 steps, towards 0.12 eV/Å. Atoms tagged 0 stayed where the potentials put them, and those tagged 2 moved as one body. The undoped stacks' and crystalline oxides' values were calculated beforehand in the DFT code, with the same PAW files. A threshold shift is the vacuum step of a blank, which is the same stack with a layer of HfO₂, less this stack's.", "check_against_measurements": "This method missed its check: for six elements, differences between mean shifts were 0.32 V off, where 0.25 was allowed and predicting no change gives 0.44. That supports a large change's direction, and not its size. The other quantities are unchecked. No measured shift was compared for Ac. No measured shift was compared for Ce.", "limits": "There is no silicon channel, gate metal or fixed charge, and the layer was put at the interface by hand. The potentials have no explicit long-range electrostatics. PET-MAD's energies favour large dipoles more than r²SCAN's do, so it probably exaggerates differences between layers. The slab's free faces can set its gap. The melt's height is fixed by an assumed volume for each oxide, which the added thickness mostly repeats.", "note": "This is one small glass. Its step scatters from glass to glass by 0.6 to 1.2 V, depending on the layer, so only the mean of many is a prediction. A state's shares are as the DFT code divides it among the atoms, and another division would give other shares.", "zero_of_the_shifts": "The blank only adds HfO₂ to HfO₂, which should shift nothing, yet its vacuum step lies 0.26 ± 0.05 V from that of the stack with no layer, for an unknown cause. So the zero of these shifts is unsure by about that much, and those from the blank were mostly more negative than the measured ones.", "threshold_shift_of_all_cells_V": {"mean": -0.518, "standard_error": 0.067, "cells": 126, "mean_from_the_stack_with_no_layer": -0.249}, "r2SCAN": {"vacuum_step_hafnia_less_silica_eV": 0.001, "slab_gap_eV": 1.619, "highest_filled_state_shares": {"O": 0.95, "Si": 0.0, "Hf": 0.05, "Ce": 0.0, "Ac": 0.0}, "lowest_empty_state_shares": {"O": 0.04, "Si": 0.0, "Hf": 0.0, "Ce": 0.96, "Ac": 0.0}, "threshold_shift_V": -1.416, "largest_force_left_eV_per_angstrom": 0.084, "dopants": {"Ac": {"effective_coordination_number": 5.79, "oxygen_bond_angstrom": 2.53, "share_of_its_oxygens_on_Si": 0.41, "share_of_its_oxygens_on_Hf": 0.67}, "Ce": {"effective_coordination_number": 5.22, "oxygen_bond_angstrom": 2.24, "share_of_its_oxygens_on_Si": 0.15, "share_of_its_oxygens_on_Hf": 0.92}}, "Si_O_Si_bridges": 42, "oxygens_on_one_Si": 12, "O_O_bonds": 0}, "structure_from_the_learned_potentials": {"cell_angstrom": [10.5, 10.5, 30.0], "elements": "O O O O O Si Si O Si Si Si O Si Si O O O Si O Si Si O O Si Si Si O O O O O Si O O O O O O O O Si O O O Si O O O O O O O O Si O O O Si Si O Si Si Si O Si O Si O O O O O Hf O O O Hf O Hf O O O O O O O Hf O O O Hf Hf O O O O Hf O O O O O O Hf Hf O Hf O Hf O O Hf O O Hf Hf O O Hf O Hf O Hf O Hf O Hf O O Hf O Hf O O Hf O O O O O O O Hf Hf Ce O O O Ac O O Ac O O O O O Ce O Ac O O Ac Ac Ac", "tags": "101011000000111100101101001100010011001110100001010111001011010010110110211222221212112212212221212111111112222111222112211211122212121221211211111111111111111111111", "positions_angstrom": [[1.271, 7.087, 11.79], [6.463, 9.793, 5.389], [8.128, 5.621, 12.657], [7.145, 3.904, 5.77], [9.143, 1.304, 13.369], [9.119, 1.025, 9.037], [5.062, 9.721, 6.227], [4.737, 3.018, 6.313], [2.286, 0.317, 6.307], [1.471, 7.931, 7.576], [6.609, 5.971, 8.662], [3.157, 4.156, 8.043], [5.103, 3.353, 17.086], [2.498, 5.945, 11.855], [1.202, 8.015, 9.202], [3.754, 2.98, 16.261], [5.326, 6.929, 8.288], [5.747, 4.28, 6.505], [7.39, 7.592, 14.242], [3.699, 2.698, 7.503], [0.715, 8.19, 10.718], [2.405, 2.834, 10.144], [3.79, 0.089, 5.671], [7.764, 0.506, 13.284], [8.681, 3.822, 6.338], [6.807, 9.943, 8.656], [9.418, 10.271, 10.014], [3.945, 6.521, 12.217], [4.597, 8.189, 6.117], [6.177, 4.528, 8.056], [0.676, 4.201, 8.682], [3.771, 1.949, 10.186], [8.748, 3.639, 7.958], [8.982, 10.395, 5.45], [1.987, 4.887, 12.942], [6.862, 5.98, 10.267], [1.889, 9.407, 7.018], [8.011, 6.479, 7.942], [9.667, 2.294, 9.864], [7.481, 0.932, 8.886], [2.158, 4.217, 9.316], [4.516, 2.015, 8.722], [5.638, 3.649, 13.485], [9.978, 0.842, 7.666], [9.97, 1.032, 6.05], [5.452, 10.163, 7.766], [8.366, 7.775, 5.627], [3.308, 0.498, 10.712], [2.732, 6.909, 7.323], [1.168, 9.599, 11.342], [0.962, 0.732, 5.443], [1.805, 1.01, 13.0], [4.663, 2.615, 11.367], [2.434, 10.395, 11.988], [9.45, 2.54, 5.691], [2.49, 1.681, 7.18], [8.002, 9.643, 12.325], [7.912, 9.303, 5.968], [8.497, 9.259, 10.839], [7.016, 9.092, 10.058], [9.066, 6.73, 6.682], [7.863, 5.04, 11.204], [4.341, 6.862, 6.978], [4.889, 5.607, 6.073], [6.072, 2.829, 12.179], [9.337, 5.275, 6.0], [9.715, 3.783, 9.234], [6.613, 1.323, 12.46], [0.046, 7.358, 7.012], [2.488, 5.432, 10.294], [9.235, 4.854, 10.333], [7.828, 9.237, 7.602], [9.682, 9.319, 23.071], [1.482, 2.016, 20.18], [7.298, 0.296, 19.508], [0.295, 0.569, 22.792], [7.014, 7.569, 24.162], [5.862, 2.319, 24.601], [4.423, 2.317, 23.082], [3.054, 9.31, 24.544], [1.704, 6.264, 20.281], [0.61, 5.819, 24.607], [2.851, 4.057, 19.311], [5.863, 5.822, 24.601], [6.799, 7.012, 16.787], [0.302, 4.374, 18.503], [7.015, 4.07, 24.167], [3.053, 5.814, 24.555], [8.462, 2.52, 18.756], [0.296, 4.067, 22.795], [9.68, 2.319, 23.074], [3.328, 7.484, 20.448], [3.017, 0.567, 22.596], [5.543, 4.067, 22.785], [3.054, 2.31, 24.56], [8.276, 9.491, 16.891], [9.681, 5.819, 23.07], [5.18, 2.679, 18.542], [0.611, 2.316, 24.611], [9.21, 5.43, 15.578], [6.907, 7.868, 19.61], [9.592, 2.59, 20.953], [3.201, 0.323, 18.542], [10.241, 9.297, 16.838], [9.992, 5.888, 17.324], [4.363, 5.802, 20.927], [9.143, 0.772, 20.092], [5.544, 7.565, 22.776], [4.426, 5.815, 23.081], [3.02, 7.555, 22.596], [8.302, 2.323, 24.539], [6.356, 6.272, 18.564], [4.229, 2.059, 20.986], [1.859, 9.013, 20.303], [1.763, 7.564, 24.18], [1.761, 4.064, 24.187], [8.27, 4.069, 22.582], [1.216, 2.52, 15.159], [4.606, 3.788, 20.15], [8.27, 0.573, 22.582], [7.011, 0.57, 24.165], [4.372, 7.668, 18.7], [2.755, 0.503, 20.451], [8.302, 9.32, 24.532], [1.176, 4.2, 20.345], [9.562, 1.289, 16.182], [5.852, 9.446, 19.348], [3.018, 4.057, 22.603], [0.612, 9.317, 24.608], [4.427, 9.315, 23.073], [9.561, 8.015, 10.986], [1.763, 0.565, 24.183], [1.44, 10.398, 16.244], [0.298, 7.57, 22.786], [8.428, 4.118, 20.037], [5.863, 9.319, 24.594], [8.302, 5.823, 24.534], [10.201, 0.163, 18.526], [8.273, 7.567, 22.579], [4.412, 9.382, 20.855], [6.514, 4.638, 19.988], [5.541, 0.569, 22.78], [0.225, 0.882, 14.524], [6.748, 8.746, 15.777], [10.452, 7.712, 20.305], [7.075, 0.006, 14.646], [10.083, 9.408, 14.71], [5.661, 9.806, 17.353], [5.355, 8.264, 12.68], [9.907, 7.717, 18.272], [7.151, 3.58, 11.259], [1.584, 2.088, 17.546], [4.861, 8.432, 15.017], [9.798, 5.475, 20.848], [8.284, 5.454, 18.393], [5.267, 4.975, 17.278], [6.459, 2.907, 16.244], [7.71, 1.24, 17.158], [0.54, 7.357, 16.18], [6.895, 5.184, 15.028], [3.442, 9.478, 12.796], [9.6, 9.506, 20.988], [3.393, 9.011, 16.778], [9.856, 7.155, 13.864], [3.075, 3.038, 13.881]]}, "structure_after_r2SCAN": {"cell_angstrom": [10.5, 10.5, 30.0], "elements": "O O O O O Si Si O Si Si Si O Si Si O O O Si O Si Si O O Si Si Si O O O O O Si O O O O O O O O Si O O O Si O O O O O O O O Si O O O Si Si O Si Si Si O Si O Si O O O O O Hf O O O Hf O Hf O O O O O O O Hf O O O Hf Hf O O O O Hf O O O O O O Hf Hf O Hf O Hf O O Hf O O Hf Hf O O Hf O Hf O Hf O Hf O Hf O O Hf O Hf O O Hf O O O O O O O Hf Hf Ce O O O Ac O O Ac O O O O O Ce O Ac O O Ac Ac Ac", "tags": "101011000000111100101101001100010011001110100001010111001011010010110110211222221212112212212221212111111112222111222112211211122212121221211211111111111111111111111", "positions_angstrom": [[1.345, 7.117, 11.732], [6.463, 9.793, 5.389], [8.094, 5.363, 12.622], [7.145, 3.904, 5.77], [9.323, 1.075, 13.308], [9.128, 1.0, 9.049], [5.062, 9.721, 6.227], [4.737, 3.018, 6.313], [2.286, 0.317, 6.307], [1.471, 7.931, 7.576], [6.609, 5.971, 8.662], [3.157, 4.156, 8.043], [5.314, 2.995, 16.914], [2.415, 5.849, 11.855], [1.227, 8.029, 9.18], [3.943, 2.705, 16.096], [5.326, 6.929, 8.288], [5.747, 4.28, 6.505], [7.646, 7.35, 14.156], [3.699, 2.698, 7.503], [0.722, 8.193, 10.689], [2.44, 2.839, 10.17], [3.79, 0.089, 5.671], [7.893, 0.363, 13.285], [8.681, 3.822, 6.338], [6.807, 9.943, 8.656], [9.413, 10.231, 9.997], [3.896, 6.144, 12.351], [4.597, 8.189, 6.117], [6.177, 4.528, 8.056], [0.676, 4.201, 8.682], [3.752, 1.865, 10.161], [8.748, 3.639, 7.958], [8.982, 10.395, 5.45], [1.651, 4.872, 12.872], [6.843, 5.95, 10.271], [1.889, 9.407, 7.018], [8.011, 6.479, 7.942], [9.696, 2.268, 9.857], [7.49, 0.926, 8.882], [2.162, 4.197, 9.319], [4.516, 2.015, 8.722], [5.667, 3.554, 13.411], [9.978, 0.842, 7.666], [9.97, 1.032, 6.05], [5.452, 10.163, 7.766], [8.366, 7.775, 5.627], [3.219, 0.393, 10.46], [2.732, 6.909, 7.323], [1.148, 9.596, 11.323], [0.962, 0.732, 5.443], [2.11, 0.799, 12.97], [4.666, 2.334, 11.41], [2.575, 10.227, 11.833], [9.45, 2.54, 5.691], [2.49, 1.681, 7.18], [7.998, 9.518, 12.285], [7.912, 9.303, 5.968], [8.51, 9.188, 10.806], [7.023, 9.042, 10.014], [9.066, 6.73, 6.682], [7.807, 4.891, 11.149], [4.341, 6.862, 6.978], [4.889, 5.607, 6.073], [6.1, 2.687, 12.144], [9.337, 5.275, 6.0], [9.727, 3.752, 9.225], [6.788, 1.272, 12.498], [0.046, 7.358, 7.012], [2.47, 5.43, 10.266], [9.196, 4.81, 10.299], [7.828, 9.237, 7.602], [10.024, 8.943, 22.893], [1.801, 1.65, 20.08], [7.615, -0.087, 19.339], [0.637, 0.193, 22.613], [7.355, 7.192, 23.984], [6.204, 1.943, 24.423], [4.764, 1.941, 22.903], [3.396, 8.934, 24.366], [2.018, 5.896, 20.116], [0.952, 5.443, 24.429], [3.126, 3.677, 19.176], [6.204, 5.446, 24.423], [6.935, 6.707, 16.686], [0.51, 4.0, 18.439], [7.356, 3.693, 23.989], [3.395, 5.437, 24.377], [8.728, 2.132, 18.582], [0.637, 3.691, 22.616], [10.021, 1.943, 22.896], [3.643, 7.102, 20.291], [3.359, 0.191, 22.418], [5.884, 3.691, 22.607], [3.396, 1.933, 24.382], [8.507, 9.131, 16.792], [10.023, 5.443, 22.892], [5.424, 2.236, 18.33], [0.952, 1.94, 24.433], [9.494, 5.102, 15.487], [7.229, 7.51, 19.49], [9.925, 2.239, 20.766], [3.442, -0.016, 18.385], [10.473, 9.005, 16.672], [10.298, 5.55, 17.194], [4.719, 5.433, 20.717], [9.451, 0.413, 19.921], [5.886, 7.189, 22.598], [4.767, 5.439, 22.902], [3.362, 7.179, 22.417], [8.643, 1.946, 24.361], [6.592, 5.931, 18.482], [4.568, 1.681, 20.807], [2.176, 8.625, 20.136], [2.104, 7.188, 24.002], [2.102, 3.688, 24.009], [8.612, 3.693, 22.404], [1.31, 2.289, 15.068], [4.92, 3.386, 19.928], [8.612, 0.197, 22.404], [7.353, 0.193, 23.986], [4.712, 7.318, 18.57], [3.062, 0.131, 20.293], [8.643, 8.943, 24.354], [1.469, 3.804, 20.249], [9.759, 0.859, 16.085], [6.162, 9.072, 19.199], [3.36, 3.68, 22.425], [0.953, 8.94, 24.43], [4.769, 8.939, 22.895], [9.577, 7.946, 10.894], [2.104, 0.189, 24.004], [1.676, 10.11, 16.054], [0.64, 7.193, 22.608], [8.781, 3.765, 19.784], [6.204, 8.943, 24.416], [8.644, 5.447, 24.356], [10.538, -0.2, 18.396], [8.614, 7.191, 22.401], [4.73, 9.019, 20.701], [6.85, 4.215, 19.79], [5.882, 0.193, 22.601], [0.445, 0.59, 14.41], [6.966, 8.435, 15.659], [10.771, 7.346, 20.137], [7.274, -0.161, 14.672], [10.303, 9.106, 14.564], [5.921, 9.527, 17.245], [5.519, 7.834, 12.548], [10.194, 7.386, 18.131], [7.036, 3.466, 11.073], [1.833, 1.746, 17.423], [5.082, 8.207, 14.868], [10.121, 5.13, 20.709], [8.568, 5.167, 18.214], [5.491, 4.596, 17.232], [6.672, 2.574, 16.068], [7.865, 0.871, 17.001], [0.842, 7.049, 16.058], [7.144, 4.869, 15.005], [3.648, 9.18, 12.335], [9.926, 9.135, 20.815], [3.597, 8.685, 16.669], [10.118, 6.796, 13.762], [3.076, 3.057, 13.766]]}, "run_times": ["melt and quench of 2 cells with the learned potential PET-MAD, 64 runs (165 atoms): 2,107 to 7,137 s each on 4 vCPUs (AMD EPYC, Intel Xeon).", "r²SCAN relaxation, 128 runs (165 atoms): 450 to 18,720 s each on 16 vCPUs (AMD EPYC, Intel Xeon).", "HSE06 single point, 4 runs (165 atoms): 809 to 3,202 s each on 16 vCPUs (AMD EPYC, Intel Xeon)."]}